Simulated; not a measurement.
{"series": "on bare Pt(111): first L is adsorbed alone; and in this step it breaks at its C–H bond", "what_changes": "the ligand L", "about": "These values are gathered from the members' own records, and the series may have further members that aren't given here. A pair of members is compared in the methods that have both. The methods disagree on it if two put it in opposite orders, each by more than any stated margin, and it's otherwise too close to tell if one is within that margin. Signs are counted likewise. A percentage is null where the mean size is within the margin. Agreement between methods doesn't show that they're right.", "quantities": [{"quantity": "the barrier from the lowest earlier minimum on the surface to the saddle, in eV", "methods_and_checks": ["Plane-wave PAW DFT on slabs in the DFT code, with no zero-point terms. A learned potential proposed the structures, r²SCAN+rVV10 converged them, and any other method is a single point on those. This sort of step passed our check against measurements. Against 3 measured barriers to breaking a C–H bond of an alkyl or of formate, on Cu and Al, with zero-point terms added, r²SCAN+rVV10 was off by 0.17 eV on average (16% of their mean size), and too low in each. On the same structures the error was 0.20 eV (19%) in rev-vdW-DF2, 0.23 eV (22%) in RPBE. Of 2 differences over 0.3 eV between those cases, r²SCAN+rVV10 had the right sign in 2, and was off by 0.21 eV (30%) on average. One reference rests on a desorption peak with an assumed prefactor, and no other bond or metal was checked. RPBE has no dispersion term, so can put a state that dispersion binds, as it does a large adsorbed molecule, far too high. The methods' agreement is therefore also counted without it."], "members": [{"member": "Cp", "note": "Its own record lists a doubt.", "r²SCAN+rVV10": 1.41, "rev-vdW-DF2": 1.41, "RPBE": 1.33}, {"member": "Et", "note": "Its own record lists a doubt.", "r²SCAN+rVV10": 0.64, "rev-vdW-DF2": 0.68, "RPBE": 0.87}, {"member": "Me", "note": "Its own record lists a doubt. On a finer k-mesh, r²SCAN+rVV10 gives 0.67 eV.", "r²SCAN+rVV10": 0.7, "rev-vdW-DF2": 0.76, "RPBE": 0.91}, {"member": "NMe₂", "note": "Its own record lists a doubt.", "r²SCAN+rVV10": 0.45, "rev-vdW-DF2": 0.4, "RPBE": 0.35}, {"member": "OMe", "note": "Its own record lists a doubt.", "r²SCAN+rVV10": 0.26, "rev-vdW-DF2": 0.15, "RPBE": 0.04}], "agreement": {"margin": 0.03, "all methods but RPBE": {"on_each_member's_sign": {"agree": 5, "disagree": 0}, "on_each_pair's_order": {"agree": 10, "disagree": 0}}, "all methods": {"on_each_member's_sign": {"agree": 5, "disagree": 0}, "on_each_pair's_order": {"agree": 10, "disagree": 0}}, "rev-vdW-DF2 against r²SCAN+rVV10": {"on_each_member's_sign": {"agree": 5, "disagree": 0}, "on_each_pair's_order": {"agree": 10, "disagree": 0}, "mean_difference": -0.012, "mean_absolute_difference_as_percent_of_the_mean_size": 7.5, "mean_absolute_difference_in_changes_between_members_as_percent_of_their_mean_size": 16.9}, "RPBE against r²SCAN+rVV10": {"on_each_member's_sign": {"agree": 5, "disagree": 0}, "on_each_pair's_order": {"agree": 10, "disagree": 0}, "mean_difference": 0.008, "mean_absolute_difference_as_percent_of_the_mean_size": 24.3, "mean_absolute_difference_in_changes_between_members_as_percent_of_their_mean_size": 47.5}}}, {"quantity": "the largest rise on the whole way from the reactants to the products, any desorption included, in eV", "methods_and_checks": ["Plane-wave PAW DFT on slabs in the DFT code, with no zero-point terms. A learned potential proposed the structures, r²SCAN+rVV10 converged them, and any other method is a single point on those. This sort of step passed our check against measurements. Against 3 measured barriers to breaking a C–H bond of an alkyl or of formate, on Cu and Al, with zero-point terms added, r²SCAN+rVV10 was off by 0.17 eV on average (16% of their mean size), and too low in each. On the same structures the error was 0.20 eV (19%) in rev-vdW-DF2, 0.23 eV (22%) in RPBE. Of 2 differences over 0.3 eV between those cases, r²SCAN+rVV10 had the right sign in 2, and was off by 0.21 eV (30%) on average. One reference rests on a desorption peak with an assumed prefactor, and no other bond or metal was checked. RPBE has no dispersion term, so can put a state that dispersion binds, as it does a large adsorbed molecule, far too high. The methods' agreement is therefore also counted without it."], "members": [{"member": "Cp", "note": "Its own record lists a doubt.", "r²SCAN+rVV10": 1.41, "rev-vdW-DF2": 1.41, "RPBE": 1.33}, {"member": "Et", "note": "Its own record lists a doubt.", "r²SCAN+rVV10": 0.64, "rev-vdW-DF2": 0.68, "RPBE": 0.87}, {"member": "Me", "note": "Its own record lists a doubt. On a finer k-mesh, r²SCAN+rVV10 gives 0.67 eV.", "r²SCAN+rVV10": 0.7, "rev-vdW-DF2": 0.76, "RPBE": 0.91}, {"member": "NMe₂", "note": "Its own record lists a doubt.", "r²SCAN+rVV10": 0.45, "rev-vdW-DF2": 0.4, "RPBE": 0.35}, {"member": "OMe", "note": "Its own record lists a doubt.", "r²SCAN+rVV10": 0.26, "rev-vdW-DF2": 0.15, "RPBE": 0.04}], "agreement": {"margin": 0.03, "all methods but RPBE": {"on_each_member's_sign": {"agree": 5, "disagree": 0}, "on_each_pair's_order": {"agree": 10, "disagree": 0}}, "all methods": {"on_each_member's_sign": {"agree": 5, "disagree": 0}, "on_each_pair's_order": {"agree": 10, "disagree": 0}}, "rev-vdW-DF2 against r²SCAN+rVV10": {"on_each_member's_sign": {"agree": 5, "disagree": 0}, "on_each_pair's_order": {"agree": 10, "disagree": 0}, "mean_difference": -0.012, "mean_absolute_difference_as_percent_of_the_mean_size": 7.5, "mean_absolute_difference_in_changes_between_members_as_percent_of_their_mean_size": 16.9}, "RPBE against r²SCAN+rVV10": {"on_each_member's_sign": {"agree": 5, "disagree": 0}, "on_each_pair's_order": {"agree": 10, "disagree": 0}, "mean_difference": 0.008, "mean_absolute_difference_as_percent_of_the_mean_size": 24.3, "mean_absolute_difference_in_changes_between_members_as_percent_of_their_mean_size": 47.5}}}, {"quantity": "the reaction energy, in eV", "methods_and_checks": ["Plane-wave PAW DFT on slabs in the DFT code, with no zero-point terms. A learned potential proposed the structures, r²SCAN+rVV10 converged them, and any other method is a single point on those. This sort of step passed our check against measurements. Against 3 measured barriers to breaking a C–H bond of an alkyl or of formate, on Cu and Al, with zero-point terms added, r²SCAN+rVV10 was off by 0.17 eV on average (16% of their mean size), and too low in each. On the same structures the error was 0.20 eV (19%) in rev-vdW-DF2, 0.23 eV (22%) in RPBE. Of 2 differences over 0.3 eV between those cases, r²SCAN+rVV10 had the right sign in 2, and was off by 0.21 eV (30%) on average. One reference rests on a desorption peak with an assumed prefactor, and no other bond or metal was checked. RPBE has no dispersion term, so can put a state that dispersion binds, as it does a large adsorbed molecule, far too high. The methods' agreement is therefore also counted without it."], "members": [{"member": "Cp", "note": "Its own record lists a doubt.", "r²SCAN+rVV10": 0.77, "rev-vdW-DF2": 0.81, "RPBE": 0.68}, {"member": "Et", "note": "Its own record lists a doubt.", "r²SCAN+rVV10": -0.32, "rev-vdW-DF2": -0.22, "RPBE": -0.02}, {"member": "Me", "note": "Its own record lists a doubt. On a finer k-mesh, r²SCAN+rVV10 gives 0.06 eV.", "r²SCAN+rVV10": 0.09, "rev-vdW-DF2": 0.19, "RPBE": 0.34}, {"member": "NMe₂", "note": "Its own record lists a doubt. In RPBE another of its products lies lower.", "r²SCAN+rVV10": -0.44, "rev-vdW-DF2": -0.33, "RPBE": -0.21}, {"member": "OMe", "note": "Its own record lists a doubt. In RPBE another of its products lies lower.", "r²SCAN+rVV10": -0.41, "rev-vdW-DF2": -0.37, "RPBE": -0.32}], "agreement": {"margin": 0.03, "all methods but RPBE": {"on_each_member's_sign": {"agree": 5, "disagree": 0}, "on_each_pair's_order": {"agree": 9, "disagree": 0, "too_close_to_tell": 1}}, "all methods": {"on_each_member's_sign": {"agree": 4, "disagree": 0, "too_close_to_tell": 1}, "on_each_pair's_order": {"agree": 9, "disagree": 0, "too_close_to_tell": 1}}, "rev-vdW-DF2 against r²SCAN+rVV10": {"on_each_member's_sign": {"agree": 5, "disagree": 0}, "on_each_pair's_order": {"agree": 9, "disagree": 0, "too_close_to_tell": 1}, "mean_difference": 0.078, "mean_absolute_difference_as_percent_of_the_mean_size": 19.2, "mean_absolute_difference_in_changes_between_members_as_percent_of_their_mean_size": 6.8}, "RPBE against r²SCAN+rVV10": {"on_each_member's_sign": {"agree": 4, "disagree": 0, "too_close_to_tell": 1}, "on_each_pair's_order": {"agree": 9, "disagree": 0, "too_close_to_tell": 1}, "mean_difference": 0.156, "mean_absolute_difference_as_percent_of_the_mean_size": 47.3, "mean_absolute_difference_in_changes_between_members_as_percent_of_their_mean_size": 32.2}}}]}